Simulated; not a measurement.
{"material": "P4/mmm CuAu(110) on R3m InSe(0001)", "family": "metals on semiconductors and insulators", "design": {"substrate": "InSe R3m", "film": "CuAu", "fit": 1}, "method": "One abrupt interface between two stoichiometric slabs in vacuum, at 0 K, with the film strained to the substrate. Indices are on the axes of each space group's standard setting. Each crystal was relaxed beforehand in r²SCAN+rVV10 in VASP. The learned potential PET-MAD ranked its faces and endings, and with D3 chose the arrangement, and but for magnetic metals and some other magnets set the film's thinning and inner displacements and each slab's far face, which DFT holds as they are. r²SCAN+rVV10 in our DFT code (PAW, 480 eV, dipole correction) relaxed up to 6 Å on each side of the interface, and the same atoms of each slab alone, for up to three pairs of endings. The values are those of the pair with the highest work of separation less the cost of its two cuts, which is the potential's less what the bare slabs gain in DFT. Band edges are those of the unstrained bulk crystals in HSE06, plus any spin–orbit shift from r²SCAN in VASP, lined up by the atoms' potentials in each slab's middle, and followed to the interface along any field there.", "check_against_measurements": {"summary": "The barriers were compared with published measurements on 249 pairs, whatever face was measured and with a pair's two barriers related by its measured gap, and were 0.45 eV off for electrons and 0.53 for holes (root mean square), with the largest misses on wide gaps. Their differences between two substrates under one metal beat predicting none, though for electrons only narrowly without the gaps of over 5 eV, but those between two metals on one substrate didn't: they were 0.44 eV off against 0.38, though 70% of those measured at 0.2 eV or more had the right sign. The works were compared with those of 62 pairs, mostly from liquid drops on ceramics or glass and then raised by 28% (the median by which the solid metals' calculated surface energies exceed their liquids' measured surface tensions), and were 0.76 J/m² too high on average, most of all on nitrides, SiC and diamond, and their differences were worse than predicting none (1.04 against 0.54 J/m²). The dipole is unchecked. Where two metals' barriers were calculated to differ by 0.65 eV or more, the measured difference was typically a third of that, so a ranking of metals is the calculation's, and may not hold in real contacts. The 25 electron barriers that were calculated at 0.6 eV or less, with 1.5 eV or more for holes, were 0.5 eV too low on average. About a fifth of the library was added after this comparison: most of its magnets, ordered alloys and semimetals, every crystal of over 24 atoms, and those with Pr, Nd or a noble gas. Eleven electron barriers with those metals, seven of them Cr's, were then 0.77 eV off, or 0.43 without Cr on BN, which was 2.2 eV too low. Three more were stopped unfinished.", "properties": {"electron barrier": {"bar": "missed, with an error in a change of substrate of 0.63 eV, against a bar of 0.40 and 1.31 for predicting no change", "least_change_taken_as_resolved": "0.65 eV"}, "hole barrier": {"bar": "missed, with an error in a change of substrate of 0.80 eV, against a bar of 0.40 and 1.71 for predicting no change", "least_change_taken_as_resolved": "0.8 eV"}}, "failed": {"a barrier's change between two metals on one substrate": "an error of 0.44 eV, against a bar of 0.40 and 0.38 for predicting no change", "work of separation": "an error in a change of 1.04 J/m², against a bar of 0.45 and 0.54 for predicting no change"}}, "warnings": ["Nothing tests how far the two crystals would react in time, or whether this interface could be grown. Other faces, endings or oxygen contents can give very different values."], "caution": "Some of these results are doubtful; see the notes after them.", "substrate": {"formula": "InSe", "space_group": "R3m", "face": "(0001)", "cells_in_the_ending": 1, "outer_planes_before_relaxing": "Se, In at 1.3 Å", "on_the_relaxed_bare_face": "each element's outermost atom lies at a depth of 0.0 Å for Se and 1.3 Å for In", "hse06_gap_eV": 1.12, "r2scan_rvv10_gap_without_spin_orbit_coupling_eV": 0.8, "spin_orbit_coupling_included": true, "bare_ionisation_energy_eV": 5.68, "bare_electron_affinity_eV": 4.55}, "film": {"formula": "CuAu", "space_group": "P4/mmm", "face": "(110)", "cells_in_the_ending": 1, "outer_planes_before_relaxing": "CuAu, CuAu at 2.0 Å", "on_the_relaxed_bare_face": "each element's outermost atom lies at a depth of 0.0 Å for Au and 0.1 Å for Cu", "note": "The lattice lengths are the unstrained crystal's, and the bare levels the strained film's.", "bare_work_function_eV": 5.02}, "fit": "2 cells of CuAu(110) on 2 of InSe(0001), with [1-10] along [1-210], in 28.0 Å² and 48 atoms; the film is strained by +1.6% and −1.9% in the plane and +0.0% along its normal", "values": {"electron_barrier_eV": -0.06, "hole_barrier_eV": 1.18, "work_of_separation_J_per_m2": 0.67, "shortest_distance_across_A": 2.63, "interface_dipole_eV": 0.52}, "standard_errors": {"electron_barrier_eV": 0.2, "hole_barrier_eV": 0.2, "interface_dipole_eV": 0.2}, "definitions": {"electron_barrier_eV": "The substrate's conduction edge less the Fermi level.", "hole_barrier_eV": "The Fermi level less the substrate's valence edge.", "work_of_separation_J_per_m2": "The energy to part the interface into two relaxed slabs, with the film still strained.", "shortest_distance_across_A": "The shortest distance between an atom of the substrate and one of the film.", "interface_dipole_eV": "How far joining raises the film's levels against the substrate's, from where a common vacuum level puts them.", "standard_errors": "Rough allowances for tied endings, a field in a slab, charge in r²SCAN's bands or a semimetal's gap on the k-mesh. They aren't statistical, and leave out the method's own error."}, "search": ["the learned potential PET-MAD, with D3's dispersion, relaxed 32 placings, and has a work of separation of 0.77 J/m² for this one", "InSe ends, before relaxing and in one cell of its face, in Se, In at 1.3 Å", "CuAu ends, before relaxing and in one cell of its face, in CuAu, CuAu at 2.0 Å", "CuAu's (110) is (100) on the fcc-like axes that are often used for it"], "other_endings": [], "bonding": "shortest distance across 2.63 Å (Cu–Se, the film's atom first); contacts within 1.17 times their covalent radii and 0.7 Å of both atoms' shortest: Cu–Se 7.1 per nm² at 2.63–2.71 Å", "structure": {"cell_A": [[4.022, 0.0, 0.0], [0.0, 6.966, 0.0], [0.0, 0.0, 48.0]], "symbols": "Se In In Se Se In In Se Se In In Se Se In In Se Se In In Se Se In In Se Cu Au Cu Au Cu Au Cu Au Cu Au Cu Au Cu Au Cu Au Cu Au Cu Au Cu Au Cu Au", "substrate_atoms": 24, "positions_from_the_learned_potential_A": [[2.02, 3.49, 6.55], [0.0, 2.33, 7.82], [4.02, 2.32, 10.62], [4.02, 0.0, 11.89], [4.02, 2.32, 14.99], [2.01, 1.16, 16.26], [2.01, 1.16, 19.05], [4.02, 2.32, 20.32], [2.01, 1.16, 23.42], [4.01, 0.0, 24.67], [2.11, 3.45, 27.49], [1.96, 1.13, 28.8], [0.0, 0.01, 6.55], [2.02, 5.81, 7.82], [2.01, 5.81, 10.62], [2.01, 3.48, 11.89], [2.01, 5.81, 14.99], [0.0, 4.64, 16.26], [4.02, 4.64, 19.05], [2.01, 5.81, 20.32], [4.02, 4.64, 23.42], [2.01, 3.49, 24.68], [3.99, 6.92, 27.48], [0.12, 4.61, 28.82], [3.13, 1.09, 41.35], [1.12, 2.83, 41.45], [1.12, 1.09, 39.42], [3.13, 2.83, 39.36], [3.14, 1.09, 37.34], [1.13, 2.83, 37.34], [1.13, 1.09, 35.3], [3.14, 2.83, 35.3], [3.14, 1.09, 33.24], [1.12, 2.82, 33.27], [1.12, 1.09, 31.21], [3.13, 2.83, 31.25], [3.13, 4.57, 41.35], [1.12, 6.31, 41.45], [1.12, 4.57, 39.42], [3.13, 6.31, 39.36], [3.14, 4.57, 37.34], [1.13, 6.31, 37.34], [1.12, 4.57, 35.3], [3.14, 6.31, 35.3], [3.13, 4.57, 33.25], [1.12, 6.32, 33.27], [1.1, 4.57, 31.23], [3.12, 6.31, 31.25]], "relaxed_positions_A": [[2.02, 3.49, 6.55], [0.0, 2.33, 7.82], [4.02, 2.32, 10.62], [4.02, 0.0, 11.89], [4.02, 2.32, 14.99], [2.01, 1.16, 16.26], [2.01, 1.16, 19.05], [4.02, 2.32, 20.32], [2.01, 1.16, 23.42], [4.02, 0.0, 24.69], [2.06, 3.45, 27.47], [1.96, 1.14, 28.78], [0.0, 0.01, 6.55], [2.02, 5.81, 7.82], [2.01, 5.81, 10.62], [2.01, 3.48, 11.89], [2.01, 5.81, 14.99], [0.0, 4.64, 16.26], [4.02, 4.64, 19.05], [2.01, 5.81, 20.32], [4.02, 4.64, 23.42], [2.02, 3.48, 24.68], [4.0, 6.93, 27.47], [0.07, 4.62, 28.79], [3.13, 1.09, 41.42], [1.12, 2.83, 41.52], [1.12, 1.09, 39.48], [3.13, 2.83, 39.43], [3.13, 1.09, 37.4], [1.12, 2.83, 37.41], [1.12, 1.09, 35.35], [3.13, 2.83, 35.36], [3.14, 1.09, 33.31], [1.12, 2.82, 33.32], [1.13, 1.09, 31.27], [3.14, 2.82, 31.31], [3.13, 4.57, 41.42], [1.12, 6.31, 41.52], [1.12, 4.57, 39.48], [3.13, 6.31, 39.43], [3.13, 4.57, 37.4], [1.12, 6.31, 37.41], [1.12, 4.57, 35.35], [3.14, 6.31, 35.36], [3.12, 4.57, 33.31], [1.12, 6.32, 33.32], [1.11, 4.57, 31.3], [3.12, 6.31, 31.31]], "largest_force_eV_per_A": 0.016}, "notes_on_the_results": {"known_limit": "Against measurements of liquid metals on crystals with a gap, this method's works of separation did worse than predicting no change. They are those of ideal, clean faces, and can be many times the measured ones, above all on diamond, SiC and nitrides. Our DFT code often warns that a k-mesh, which is shifted off Γ, lacks the crystal's symmetry. For 107 bulk crystals with that warning, the HSE06 gaps were within 0.1 eV of VASP's. Its effect on the slabs is untested. ", "warnings": ["The Fermi level has reached r²SCAN's own conduction band, whose carriers hold it back, so the barriers are less sure. The edges are read just behind the relaxed atoms.", "A negative barrier's size isn't reliable, since the edges were corrected after the charge had settled, and the k-mesh misses the band's extremum. It means that there is little or no barrier, and that the other is about the gap.", "The calculated cell of CuAu differs in shape from its measured one by over 5%, so the fit and the strains may not be the real crystal's."]}, "run_times": ["structure search with the learned potential PET-MAD and D3 (48 atoms): 64 s on 16 vCPUs (AMD EPYC).", "r²SCAN+rVV10 potentials and edges of a bulk crystal in our DFT code (4 atoms): 8 s on 16 vCPUs (Intel Xeon).", "HSE06 band edges of a bulk crystal in our DFT code (4 atoms): 13 s on 16 vCPUs (AMD EPYC).", "r²SCAN+rVV10 relaxation of a slab in our DFT code, 3 runs (24 to 48 atoms): 13 to 109 s each on 16 vCPUs (AMD EPYC, Intel Xeon).", "r²SCAN+rVV10 single point of a slab in our DFT code, 3 runs (24 to 48 atoms): 32 to 228 s each on 16 vCPUs (AMD EPYC, Intel Xeon)."]}